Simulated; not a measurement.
{"formula": "HgCd4S5", "space_group": "R3m", "property": "spin–orbit splittings at the band edges", "method": {"name": "r²SCAN with spin–orbit coupling", "program": "dft", "known_error": "In our tests on 11 semiconductors with no atom heavier than tellurium, r²SCAN's split-off energies were typically 5% under the measured ones (in Carrier and Wei, arXiv:cond-mat/0403409), while its gaps are usually too narrow, and its spin splittings have had only one test against measurement (Sakano et al., arXiv:1205.3005)."}, "notes": ["The bands, and so the gap, were made self-consistent with spin–orbit coupling, with no atom moved.", "Coordinates of k are in the reciprocal axes of the conventional cell.", "The remaining notes are on the crystal's structure and ground state.", "Without spin–orbit coupling, a narrow gap in r²SCAN+rVV10 of a compound of Sb, Te, Hg or Tl can be too wide as well as too narrow."], "values": {"r²SCAN_gap_without_the_coupling_eV": 0.97, "r²SCAN_gap_with_the_coupling_eV": 0.94, "valence_top_at": "near k = (0, 0.01, 0.01)", "conduction_bottom_at": "Γ", "valence_spin_splitting_meV": 7, "valence_spin_splitting_coefficient_α_eV_Å": 0.33, "conduction_spin_splitting_meV": 0, "conduction_spin_splitting_coefficient_α_eV_Å": 0.11}, "structure": {"cell": {"a": 4.145, "c": 50.699}, "sites": [["Hg", "3a", 0, 0, 0], ["Cd", "3a", 0, 0, 0.1997], ["Cd", "3a", 0, 0, 0.3999], ["Cd", "3a", 0, 0, 0.5994], ["Cd", "3a", 0, 0, 0.7998], ["S", "3a", 0, 0, 0.0503], ["S", "3a", 0, 0, 0.2497], ["S", "3a", 0, 0, 0.45], ["S", "3a", 0, 0, 0.6494], ["S", "3a", 0, 0, 0.8498]], "relaxed_in": "r²SCAN+rVV10", "starting_structure": "a calculated one from the Alexandria database"}, "ground_state": {"method": "r²SCAN+rVV10", "program": "dft", "energy_above_hull_meV_per_atom": 12, "magnetic_order": "none"}, "notes_on_the_results": {"notes": ["Without the coupling, neither edge is a threefold level that lies clear of the other bands, so no split-off energy is given.", "Spins at the valence edge: the band's two branches lie 7.3 meV apart. The edge lies 0.012 Å⁻¹ from Γ, where time reversal makes them meet, and 1.9 meV higher than the band there. Near Γ they part by 2αk, with a linear coefficient α of 0.33 eV Å across [0 0 1] and next to nothing along it. The two branches carry next to no spin.", "Spins at the conduction edge: the band's two branches lie within 1 meV of each other. Near Γ they part by 2αk, with a linear coefficient α of 0.11 eV Å across [0 0 1] and next to nothing along it. The spins circle round the point at right angles to k, in Rashba's pattern. Their component along any one axis makes up at most 50% of their squared length, with each direction of k weighted by its splitting squared."]}, "run_times": {"this_property": ["r²SCAN single point, 2 runs (10 atoms): 9 s (196 k-points) and 10 s (49 k-points) on 4 vCPUs.", "r²SCAN single point with band energies, 2 runs (10 atoms, 121 k-points): 9 s (bands at 3 k-points) and 24 s (bands at 72 k-points) on 4 vCPUs (AMD EPYC).", "r²SCAN+SOC single point with band energies (10 atoms, 100 k-points, with a search for the band edges): 2.4 min on 16 vCPUs (AMD EPYC).", "Together these used 41 vCPU-minutes."]}}